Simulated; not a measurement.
{"property": "adsorption energy", "adsorbate": "Br", "adsorbate_name": "bromine atom", "adsorbate_formula": "Br", "surface": "bare Ir(111)", "series": ["Adsorption of single atoms on bare Ir(111), changing the element", "Adsorption of Br on the close-packed faces of bare metals, changing the metal"], "definition": "The energy of the slab with one adsorbate, less those of the relaxed clean slab and the free adsorbate, so that a negative one means binding. It has no zero-point, thermal or spin–orbit term.", "method": "Plane-wave PAW DFT, with a dipole correction and Gaussian smearing of 0.2 eV, extrapolated to none. r²SCAN+rVV10 relaxed the slabs at a cutoff of 570 eV with a shifted 2×2 mesh, and their energies are single points with a shifted 3×3 mesh. rev-vdW-DF2, vdW-DF2 and RPBE each relaxed the lowest structure and its references again, with no search of its own (so a looser form may be lower in it) and with the slab scaled to its own lattice, at 510 eV (570 for vdW-DF2). The free adsorbate is in a box, at Γ with 0.01 eV of smearing. The DFT code's cutoffs are the middle of a smooth edge, and its single points have its search for lower electronic states. The slab's runs have no spin, and that with the adsorbate was tested for a magnetic state.", "slab": "The slab was cut from the bulk crystal, with 4 atomic layers. The lowest 2 are held at the bulk's places. Its cell has 64 Ir, and one adsorbate on one side, which is 0.98 per nm².", "search": "The learned potential PET-MAD with D3 and another learned potential proposed poses from 128 starts and 8 further moves. DFT took a few steps in 6 trials, and went on to relax 3. The search didn't look for reactions with the surface or for sites beneath it, which may lie lower. Starts were put in contact, so a barrier may lie between the gas and a structure here.", "known_errors": "Against 21 measured energies of atoms, CH₃, CO and NO on late transition metals, most at a higher coverage than ours, r²SCAN+rVV10 failed our check. It missed them by 0.55 eV on average (23% of their mean), always binding too strongly, and changes between like cases by 0.14 eV (38%). The other methods' errors in the energies were 20% in rev-vdW-DF2, 8% in vdW-DF2 and 8% in RPBE. For CO and NO alone r²SCAN+rVV10's error was 51%, and it put CO on another site on 4 of 5 metals where it is measured on top. None of those adsorbates had Br. Against the RPA on its own structures, on Cu, Ru, Mo and TiN, r²SCAN+rVV10 bound molecules more strongly by 0.42 eV on average (44%, in 38 cases), and atoms and radicals by 0.45 eV (12%, in 17). rev-vdW-DF2 did so by 21% and 13%. In 70 random cases, two searches that were at least as thorough as this one differed by over 0.05 eV in five (by up to 1.2 eV, or about 50%), and in a sixth only one of them found a minimum with the molecule whole. So a lower structure is missed in a few per cent or more. In 25 cases, 1.3 to 2 times the area moved the energy by 0.02 eV on average (1%), and 0.19 at most. On ten metallic faces two more held layers moved CO's and O's energies by 0.06 eV on average (2%), and by 0.13 at most. ", "adsorption_energy_eV": {"r²SCAN+rVV10": -3.15, "rev-vdW-DF2": -3.0, "vdW-DF2": -2.41, "RPBE": -2.39}, "the_same_from_half_of_Br2_eV": {"r²SCAN+rVV10": -1.99, "rev-vdW-DF2": -1.76, "vdW-DF2": -1.35, "RPBE": -1.27}, "in_r²SCAN+rVV10": {"geometry": {"about": "A bond here is a distance within 0.4 Å of the sum of two covalent radii, or 0.3 Å with H.", "binding": "It is bonded to 3 Ir of the surface, in a hollow with no atom of the next layer beneath it.", "bonds_to_the_surface": {"adsorbate Br to surface Ir": {"ang": [2.59, 2.59, 2.59], "bond_index_ICOBI": [0.28, 0.28, 0.27]}}, "height_of_its_lowest_Br_over_the_outermost_Ir_ang": 2.05, "largest_move_in_the_slab_but_for_H_ang": {"Ir": 0.06}, "shortest_distance_to_its_periodic_images_ang": 10.84}, "parts_of_the_energy_eV": {"straining_the_slab": 0.14, "joining_the_two_in_those_shapes": -3.29}, "rVV10's_term_within_the_whole_eV": -0.27, "bader_charges_e": {"net_on_the_adsorbate's_atoms": -0.21, "at_its_closest_bonds_before_and_after": {"surface Ir": [-0.07, 0.0]}}, "work_function_clean_and_covered_eV": [5.63, 5.3], "d_band_centre_of_the_clean_site_from_the_fermi_level_eV": {"Ir": -2.32}, "moments_muB": {"free_adsorbate": 1.0, "clean_slab": 0.0, "slab_with_the_adsorbate": 0.0, "of_which_on_the_adsorbate_by_hirshfeld": 0.0}, "vibrations": {"about": "Harmonic and unscaled. The slab is fixed but for atoms bonded to the adsorbate (unless 6.5 or more times as heavy as their partner), so some modes are partly the slab's. The zero-point change is with all of it fixed. The adsorbed list has only modes with over 12% of their kinetic energy on the adsorbate. Modes against the surface are rough, and those under 100 cm⁻¹ aren't listed.", "adsorbed_per_cm": [190], "change_of_zero_point_energy_on_adsorption_eV": 0.02}, "other_relaxed_structures": [{"binding": "It is bonded to 3 Ir of the surface, in a hollow with an atom of the next layer beneath it.", "closest_bonds": ["adsorbate Br to surface Ir, 2.59 Å", "adsorbate Br to surface Ir, 2.61 Å"], "energy_from_the_same_zero_eV": -3.01}], "structure": {"about": "In Å, from the slab's nearest atom, with z along the outward normal.", "cell_ang": [[10.844, 0.0, 0.0], [-5.422, 9.391, 0.0], [0.0, 0.0, 24.0]], "adsorbate": ["Br -1.40 -0.81 2.02"], "nearest_atoms_of_the_slab": ["Ir 0.00 0.00 0.00", "Ir -1.40 -2.42 0.00", "Ir -2.81 0.00 0.00", "Ir 1.34 -2.39 -0.03", "Ir -1.40 2.36 -0.03", "Ir -4.15 -2.39 -0.03", "Ir -0.05 -1.59 -2.19", "Ir -2.75 -1.59 -2.19", "Ir -1.40 0.75 -2.19", "Ir 1.32 2.33 -0.03"]}}, "as_the_other_functionals_relaxed_it": {"rev-vdW-DF2": {"lattice_longer_by_percent": 0.6, "bond_from_its_Br_to_Ir_ang": 2.61}, "vdW-DF2": {"lattice_longer_by_percent": 4.0, "bond_from_its_Br_to_Ir_ang": 2.75}, "RPBE": {"lattice_longer_by_percent": 1.4, "bond_from_its_Br_to_Ir_ang": 2.64}}, "orbital_levels_from_the_vacuum_eV": {"about": "An empty level within 1.2 eV of the vacuum is left out.", "r²SCAN+rVV10": {"free_adsorbate": {"highest_filled": -7.73, "lowest_empty": -6.78}}}, "runs_below": "They are those on the slab with its adsorbate, and any that ran out of memory. The references' had like inputs, and are left out with their warnings. The first steps were stopped after six on purpose, which the DFT code can call a failure.", "run_times": ["relaxations with a learned potential, and not DFT (65 atoms): 2 s on one shared H100.", "search for poses with the learned potential PET-MAD-S 1.6.0 and D3 (65 atoms): 400 s on 16 vCPUs (AMD EPYC).", "r²SCAN+rVV10 first steps from several poses in the DFT code, 2 runs (65 atoms): 347 to 529 s each on 8 vCPUs (AMD EPYC).", "r²SCAN+rVV10 relaxation (65 atoms): 114 s on 8 vCPUs (AMD EPYC).", "r²SCAN+rVV10 forces at displaced structures, for vibrations, in the DFT code (65 atoms): 1,288 s on 8 vCPUs (AMD EPYC).", "r²SCAN+rVV10 single point (65 atoms): 2,263 s on 16 vCPUs (Intel Xeon).", "r²SCAN+rVV10 single point (65 atoms): 769 s on 8 vCPUs (Intel Xeon).", "rev-vdW-DF2 relaxation (65 atoms): 84 s on 8 vCPUs (AMD EPYC).", "rev-vdW-DF2 single point (65 atoms): 133 s on 8 vCPUs (Intel Xeon).", "vdW-DF2 relaxation (65 atoms): 152 s on 8 vCPUs (Intel Xeon).", "vdW-DF2 single point (65 atoms): 111 s on 8 vCPUs (Intel Xeon).", "RPBE relaxation (65 atoms): 283 s on 8 vCPUs (Intel Xeon).", "RPBE single point (65 atoms): 76 s on 8 vCPUs (AMD EPYC)."]}